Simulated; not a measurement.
{"formula": "Sr2MoO4", "space_group": "Pbca", "property": "altermagnetism and spin splitting", "method": {"name": "r²SCAN+U (U = 2.7 eV on Mo)", "program": "dft", "known_error": "Its classing of a given order agreed with a second analysis for all 137 antiferromagnets in our tests, and r²SCAN overstated the largest splitting by 40% in the one metal that we set against photoemission (Yang et al., arXiv:2405.12575)."}, "notes": ["These values belong to the calculated collinear order, which may well not be the real one, and another order would have others.", "In the calculated order, spins are opposed in all of the Mo–Mo pairs at 4.03 Å and in none at 5.65 Å. The real crystal's pattern can be another.", "A mean splitting is over a k-mesh with points where symmetry allows no splitting, which in our tests made it typically 5% too low, and can hide most of a small one.", "The remaining notes are on the crystal's structure and ground state.", "The crystal's structure is within 0.1 Å of space group Cmce.", "The gap in r²SCAN+U may be too narrow, but a U on Mo or W can also open a gap in a crystal that is really a metal.", "r²SCAN+U can choose the wrong magnetic order, or give one to a crystal that really has none."], "caution": "Some of these results are doubtful; see the notes after them.", "structure": {"cell": {"a": 5.646, "b": 12.471, "c": 5.756}, "sites": [["Sr", "8c", -0.0004, 0.1442, 0.4887], ["Mo", "4a", 0, 0, 0], ["O", "8c", -0.0011, 0.6621, 0.4638], ["O", "8c", 0.2452, 0.5112, 0.7448]], "relaxed_in": "r²SCAN+U (U = 2.7 eV on Mo)", "starting_structure": "a calculated one from the Alexandria database"}, "values": {"is_altermagnet": true, "largest_spin_moment_within_a_sphere_μB": 1.01, "wave_type": "d", "mean_splitting_in_the_top_1_eV_of_filled_states_eV": 0.015, "mean_splitting_in_the_bottom_1_eV_of_empty_states_eV": 0.026, "largest_splitting_in_those_filled_states_eV": 0.058, "is_clearly_below_other_sorts_of_order": false, "best_other_order_less_best_altermagnet_meV_per_magnetic_atom": -0.3}, "ground_state": {"method": "r²SCAN+U", "program": "dft", "energy_above_hull_meV_per_atom": 0, "magnetic_order": "antiferromagnetic"}, "notes_on_the_results": {"notes": ["It is an altermagnet, of d-wave type. No translation or inversion takes one spin's atoms to the other's, but a twofold screw rotation does. So the two spins' bands are split, with a sign that changes across two surfaces through Γ. Of the orders that were searched, the best that isn't an altermagnet lies within 0.5 meV per Mo of it, which is too close to rank. That compares the best order of each sort on the structure and k-points of the search's rougher runs, and so leaves out what each gains by relaxing. An order that alternates from cell to cell is no altermagnet. For each of the 7 distinct ways to double the cell, the one that is most like this order was also run, with no atom moved from this order's own relaxed structure. The lowest of those, which alternates across the (010) planes, lies within 0.5 meV per Mo of it, which is too close to rank. The energy that is given for the best other order counts the lowest of the doubled cells too.", "The splittings leave out spin–orbit coupling, and are between each band and the same band of the other spin at its k-point. The largest splitting found in the top 1 eV of the filled states is 0.058 eV, between −0.54 and −0.48 eV from the valence top, at a point near k = (0.25, 0.17, 0.37). Bands are paired in order of energy, which understates a splitting where they cross. Here k is in the reciprocal axes of the conventional cell.", "The remaining notes are on the crystal's structure and ground state.", "Against the structure on which the magnetic orders were first compared, the lowest one's relaxation strains the crystal by up to 1.9% and shifts atoms by up to 0.06 Å."]}, "run_times": {"this_property": ["r²SCAN+U single point, 8 runs (spin-polarised): from 26 s (28 atoms, 64 k-points) to 1.9 min (56 atoms, 32 k-points) on 16 vCPUs (AMD EPYC), summing to 12 min."]}}